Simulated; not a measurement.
{"title": "Hydrogen abstraction by a radical, on α-cristobalite SiO₂(101) with 4.9 single silanols per nm²: first Zr(NMe₂)₄ binds at O–H and loses NMe₂ as HNMe₂; and in this step the radical OH takes a hydrogen from the grafted group's NMe₂", "sort": "hydrogen abstraction by a radical", "process": "Steps of this sort occur in a plasma's half-cycle of atomic layer deposition. These molecules and this surface are one of many combinations that were calculated for comparison, and need not be a working process.", "equation": "O–Zr(NMe₂)₃* + OH → O–Zr(NMe₂)₂(NMeCH₂)* + H₂O", "notation": "A star marks what is bound to the surface. The atoms before a grafted atom count the surface's hydrogens that its ligands have taken, and it may be bonded to more. NMe₂ is dimethylamido.", "surface": "α-cristobalite SiO₂(101) with 4.9 single silanols per nm², carrying the product of O–H* + Zr(NMe₂)₄ → O–Zr(NMe₂)₃* + HNMe₂. Its Zr atom is bonded to one O and one OH of the face's own", "molecules": ["Zr(NMe₂)₄, tetrakis(dimethylamido)zirconium (TDMAZ)", "OH, hydroxyl radical"], "series": [{"series": "on α-cristobalite SiO₂(101) with 4.9 single silanols per nm²: first M(NMe₂)₄ binds at O–H and loses NMe₂ as HNMe₂; and in this step the radical OH takes a hydrogen from the grafted group's NMe₂", "what_changes": "the central atom M", "here": "Zr"}, {"series": "on α-cristobalite SiO₂(101) with 4.9 single silanols per nm²: first ZrL₄ binds at O–H and loses L as HL; and in this step the radical OH takes a hydrogen from the grafted group's L", "what_changes": "the ligand L", "here": "NMe₂"}, {"series": "on α-cristobalite SiO₂(101) with 4.9 single silanols per nm²: first a precursor of Zr binds at O–H and loses NMe₂ as HNMe₂; and in this step the radical OH takes a hydrogen from the grafted group's NMe₂", "what_changes": "the rest of the precursor", "here": "Zr(NMe₂)₄"}, {"series": "on α-cristobalite SiO₂(101) with 4.9 single silanols per nm²: first Zr(NMe₂)₄ binds at O–H and loses NMe₂ as HNMe₂; and in this step the radical R takes a hydrogen from the grafted group's NMe₂", "what_changes": "the radical R", "here": "OH"}], "method": {"slab": "The slab was cut from the bulk crystal, with two sheets of tetrahedra. Its lowest layers are held at the bulk's places, and their cut bonds are capped with H. Its top was annealed with the learned potential PET-MAD-S 1.6, and r²SCAN+rVV10 then chose among several forms. The cell has r²SCAN+rVV10's own lattice constants. For this record DFT relaxed all but the 40 held atoms of the slab's 139 (ZrSi₃₂C₆H₃₃N₃O₆₄), in a periodic cell of 12.86 by 12.86 Å at 99° (1.63 nm²) that is 30 Å high.", "dft": "Plane-wave PAW DFT in our DFT code, with a cutoff of 540 eV (around which the plane waves fade out), the Γ point alone, Gaussian smearing of 0.01 eV and a dipole correction. Each gas is one molecule in a box, at the same cutoff. Structures were converged on r²SCAN+rVV10's own forces, to 0.03 eV/Å unless a doubt says otherwise, by our optimiser, in which a learned potential only chooses the next point. Each energy is then a single point with a search for lower electronic states, magnetic ones included. The values in HSE06-D3(BJ), rev-vdW-DF2, RPBE and ωB97M-V are such single points on r²SCAN+rVV10's structures, and not those methods' own minima or saddles. RPBE has no dispersion term, so can put a state that dispersion binds, as it does a large adsorbed molecule, far too high.", "search": "Paths were searched with the potential PET-MAD (PET-MAD-S 1.6, learned from r²SCAN without spin), with D3(BJ) added. From 6 choices of reacting atoms it relaxed 294 poses with the bonds half made, tried to climb from 51 of them to saddles, and drove the bonds from 20 other starts, and found 13 paths, repeats included. One of the lowest paths was then tried in DFT. A lower path, or another reaction altogether, may exist. Any barrier between the gas and the path's start wasn't searched for in DFT.", "zero_point_terms": "They are harmonic, from the vibrations of 7 atoms at and around the reacting bonds, with all the others held. Each is for r²SCAN+rVV10's own states, and needn't suit a method whose value is between others.", "warnings": "The optimiser's points go through the program's interface for dynamics, which can warn of a trajectory's energy whenever the search jumps to an unrelated structure. A real change of electronic state at a given structure shows against its single point, and is then listed as a doubt."}, "known_errors": ["This sort of step hasn't been checked against measurements. Where 17 of our saddles' energies from the gas were set against experiments, mostly for small molecules on silicon and metals, r²SCAN+rVV10 was off by 0.38 eV on average (70% of their mean size), and too low in 16. On the same structures the error was 0.30 eV (55%) in rev-vdW-DF2, 0.28 eV (51%) in RPBE.", "In 97 random steps of this kind, searched with one potential, a second search with twice the tries found a path more than 0.1 eV lower, or one with no barrier, in 16, where barriers averaged 0.9 eV. Three slower ones hadn't ended, and neither search can find a mechanism that wasn't among its routes.", "On our structures, mostly of non-metals, VASP's single points repeated 133 of r²SCAN+rVV10's barriers to 0.008 eV on average (1% of their mean size), and 159 reaction energies to 0.012 eV (1%). A finer k-mesh moved such values by under 0.01 eV on average (under 1%), and by 0.17 eV at most.", "Energies are electronic ones, extrapolated to no smearing, with no zero-point, thermal or entropy terms and no spin–orbit coupling. They hold for this slab and coverage, and the slab's size wasn't varied for this case."], "doubts": ["Some of these results are doubtful; see the notes after them."], "reacting_bonds": {"site_and_mechanism": "from a CH₃ bonded to one N", "bonds_to_form": ["O140–H138"], "bonds_to_break": ["C133–H138"]}, "outcome": "No barrier was found along this path. DFT followed it downhill to the reacted state. It starts 0.11 eV below the reactants apart, with the gas's nearest atom 2.6 Å from one of the surface's. The path's largest rise is from the path's end to the products apart.", "values": [{"quantity": "barrier from the path's start to its end", "definition": "No saddle was found, in r²SCAN+rVV10. The other methods didn't test that.", "eV": {"r²SCAN+rVV10": 0.0}}, {"quantity": "largest rise", "definition": "Each method's own largest rise from one state to a later one, between the reactants and the products, among the states that it calculated. In r²SCAN+rVV10 it's from the path's end to the products apart.", "eV": {"r²SCAN+rVV10": 0.22, "HSE06-D3(BJ)": 0.21, "rev-vdW-DF2": 0.19, "RPBE": 0.05, "ωB97M-V": 0.21}, "agreement": "The slab's 4 methods with dispersion span 0.03 eV, or 14% of r²SCAN+rVV10's value.", "zero_point_term_to_add_eV": {"r²SCAN+rVV10": -0.06}}, {"quantity": "reaction energy", "definition": "The energy of the products apart less that of the reactants apart. It's negative where the step releases energy. The surface after was relaxed from this path's end, and may not be in its lowest form.", "eV": {"r²SCAN+rVV10": -1.38, "HSE06-D3(BJ)": -1.32, "rev-vdW-DF2": -1.55, "RPBE": -1.44, "ωB97M-V": -1.26}, "agreement": "The slab's 4 methods with dispersion agree on the sign, and span 0.29 eV, or 21% of r²SCAN+rVV10's value. RPBE, without dispersion, has the same sign as r²SCAN+rVV10.", "zero_point_term_to_add_eV": {"r²SCAN+rVV10": -0.01}}, {"quantity": "reaction energy before anything leaves", "definition": "The energy of the path's end less that of the reactants apart.", "eV": {"r²SCAN+rVV10": -1.6, "HSE06-D3(BJ)": -1.53, "rev-vdW-DF2": -1.75, "RPBE": -1.49, "ωB97M-V": -1.47}, "agreement": "The slab's 4 methods with dispersion agree on the sign, and span 0.28 eV, or 18% of r²SCAN+rVV10's value. RPBE, without dispersion, has the same sign as r²SCAN+rVV10.", "zero_point_term_to_add_eV": {"r²SCAN+rVV10": 0.05}}, {"quantity": "desorption energy of what leaves", "definition": "The energy of the products apart less that of the path's end. It includes the surface's relaxation afterwards, and no barrier to it was searched for.", "eV": {"r²SCAN+rVV10": 0.22, "HSE06-D3(BJ)": 0.21, "rev-vdW-DF2": 0.19, "RPBE": 0.05, "ωB97M-V": 0.21}, "agreement": "The slab's 4 methods with dispersion agree on the sign, and span 0.03 eV, or 14% of r²SCAN+rVV10's value. RPBE, without dispersion, has the same sign as r²SCAN+rVV10.", "zero_point_term_to_add_eV": {"r²SCAN+rVV10": -0.06}}], "notes": ["A separate search over sites and conformers found no product of this equation alone that lies more than 0.05 eV below this path's."], "states": {"about": "All of these are r²SCAN+rVV10's, unless a key names another method. An atom's number is its place in the cell, and a bonded neighbour is any atom within about 1.3 times the sum of the covalent radii, which at a saddle can be a mere contact. Energies count from the surface before the step, with any arriving gas far away. Stiff vibrations are the harmonic ones above 1300 cm⁻¹, of the atoms around the reacting bonds alone. Atoms' moments are Hirshfeld's. A slab's gap and edges are those of the whole thin slab at its k-points, surface states and underside included, so they aren't the material's own. Where a molecule has no bound empty level, its LUMO is a state of its box. The dipole is the whole cell's, and is positive where its positive end is on top.", "in_order": [{"state": "the surface before the step", "is": "a minimum", "lengths_Å": {"C133–H138": 1.1}, "stiff_vibrations_per_cm": [1437, 1479, 1495, 2938, 2971, 3090], "bonded_neighbours_Å": {"C133": "H137 1.09, H139 1.10, H138 1.10, N132 1.44", "H138": "C133 1.10"}, "bader_charges_e": {"C133": 0.4, "H138": -0.02}, "gap_eV": {"r²SCAN+rVV10": 3.81, "HSE06-D3(BJ)": 4.58}, "band_edges_from_the_vacuum_eV": {"r²SCAN+rVV10": {"highest_filled": -4.99, "lowest_empty": -1.18}, "HSE06-D3(BJ)": {"highest_filled": -5.61, "lowest_empty": -1.03}}, "dipole_e_Å": 0.34}, {"state": "the arriving gas", "is": "a molecule of HO", "stiff_vibrations_per_cm": [3717], "bonded_neighbours_Å": {"O140": "H141 0.97"}, "bader_charges_e": {"O140": -0.56}, "moments_muB": {"molecule": 1.0, "O140": 0.96}, "homo_lumo_gap_eV": {"r²SCAN+rVV10": 2.34, "HSE06-D3(BJ)": 4.1}}, {"state": "the path's start", "is": "no minimum, but the point from which DFT's free relaxation began, as the potential's search placed it", "energy_eV": -0.11, "lengths_Å": {"O140–H138": 2.57, "C133–H138": 1.11}}, {"state": "the path's end", "is": "a minimum", "energy_eV": -1.6, "lengths_Å": {"O140–H138": 0.97, "C133–H138": 2.13}, "stiff_vibrations_per_cm": [1484, 1641, 3096, 3221, 3541, 3860], "bonded_neighbours_Å": {"C133": "H137 1.08, H139 1.09, N132 1.35", "H138": "O140 0.97", "O140": "H141 0.96, H138 0.97"}, "bader_charges_e": {"C133": 0.4, "H138": 0.56, "O140": -1.17}, "moments_muB": {"cell": 1.0, "C133": 0.46, "Zr112": 0.18, "N132": 0.14}, "gap_eV": {"r²SCAN+rVV10": 1.52, "HSE06-D3(BJ)": 2.17}, "dipole_e_Å": 0.23}, {"state": "the surface after the step", "is": "a minimum", "stiff_vibrations_per_cm": [1488, 3119, 3238], "bonded_neighbours_Å": {"C133": "H137 1.08, H139 1.08, N132 1.35"}, "bader_charges_e": {"C133": 0.44}, "moments_muB": {"cell": 1.0, "C133": 0.49, "Zr112": 0.23, "N132": 0.11}, "gap_eV": {"r²SCAN+rVV10": 1.57, "HSE06-D3(BJ)": 2.17}, "band_edges_from_the_vacuum_eV": {"r²SCAN+rVV10": {"highest_filled": -3.22, "lowest_empty": -1.65}, "HSE06-D3(BJ)": {"highest_filled": -3.59, "lowest_empty": -1.41}}, "dipole_e_Å": 0.23}, {"state": "the leaving gas", "is": "a molecule of H₂O", "lengths_Å": {"O140–H138": 0.96}, "stiff_vibrations_per_cm": [1642, 3811, 3914], "bonded_neighbours_Å": {"H138": "O140 0.96", "O140": "H141 0.96, H138 0.96"}, "bader_charges_e": {"H138": 0.57, "O140": -1.14}, "homo_lumo_gap_eV": {"r²SCAN+rVV10": 7.22, "HSE06-D3(BJ)": 7.97}}]}, "structures": {"about": "Positions in Å of the reacting groups and the atoms that hold them, with the vacuum along +z. The slab is periodic in its plane, so two bonded atoms may be printed a cell apart. The minima and saddles are r²SCAN+rVV10's.", "the path's start": "N132 0.77 11.52 16.78; C133 0.65 10.97 18.10; H137 1.58 10.48 18.40; H138 0.42 11.74 18.86; H139 -0.17 10.23 18.16; O140 -0.07 11.57 21.39; H141 -0.18 12.27 22.05", "the path's end": "N132 0.66 11.46 16.64; C133 0.43 10.76 17.78; H137 1.26 10.24 18.24; H138 -0.01 12.44 19.02; H139 -0.59 10.52 18.07; O140 -0.35 13.30 19.34; H141 0.12 13.45 20.16"}, "notes_on_the_results": {"doubts": ["The prepared surface is metastable. In r²SCAN+rVV10 the step before also gave a product 0.29 eV lower, in which a further proton or ligand had moved."]}, "run_times": ["search for the lowest product with the learned potential PET-MAD and D3(BJ), 2 runs (141 to 149 atoms): 950 to 1,215 s each on 16 vCPUs (AMD EPYC).", "first guesses at the step's saddles with the learned potential PET-MAD and D3(BJ) (149 atoms): 627 s on 16 vCPUs (AMD EPYC).", "relaxations with a learned potential, and not DFT (139 atoms): 58 s on one shared H100.", "checks of the proposed structures with the learned potential PET-MAD and D3(BJ) (149 atoms): 53 s on 8 vCPUs (AMD EPYC).", "r²SCAN+rVV10 relaxation in our DFT code, with the learned potential PET-MAD choosing the steps, 17 runs (112 to 141 atoms): 32 to 1,648 s each on 16 vCPUs (AMD EPYC, Intel Xeon).", "r²SCAN+rVV10 single point in our DFT code, with a search for lower electronic states, 19 runs (112 to 141 atoms): 43 to 471 s each on 16 vCPUs (AMD EPYC, AMD EPYC 9755, Intel Xeon, Intel Xeon 6975P-C).", "r²SCAN+rVV10 relaxation of a molecule in our DFT code, with the learned potential PET-MAD choosing the steps (37 atoms): 56 s on 16 vCPUs (AMD EPYC).", "r²SCAN+rVV10 single point of a molecule in our DFT code, with a search for lower electronic states (37 atoms): 48 s on 16 vCPUs (AMD EPYC).", "r²SCAN+rVV10 relaxation of a molecule in our DFT code, with the learned potential PET-MAD choosing the steps, 3 runs (2 to 3 atoms): 23 to 32 s each on 8 vCPUs (AMD EPYC, Intel Xeon).", "r²SCAN+rVV10 single point of a molecule in our DFT code, with a search for lower electronic states, 3 runs (2 to 3 atoms): 17 to 23 s each on 8 vCPUs (AMD EPYC, AMD EPYC 9755, Intel Xeon).", "r²SCAN+rVV10 search for saddles and their ends in our DFT code, with the learned potential PET-MAD choosing the steps, 2 runs (141 atoms): 2,916 to 4,275 s each on 16 vCPUs (AMD EPYC, Intel Xeon).", "rev-vdW-DF2 single point in our DFT code, with a search for lower electronic states, 4 runs (138 to 139 atoms): 42 to 173 s each on 16 vCPUs (AMD EPYC, AMD EPYC 9755, Intel Xeon).", "RPBE single point in our DFT code, with a search for lower electronic states, 4 runs (138 to 139 atoms): 24 to 151 s each on 16 vCPUs (AMD EPYC, Intel Xeon, Intel Xeon 6975P-C).", "HSE06-D3(BJ) single point in our DFT code, with a search for lower electronic states, 3 runs (138 to 139 atoms): 14 to 38 s each on one H100.", "ωB97M-V single point in our DFT code, with a search for lower electronic states, 3 runs (138 to 139 atoms): 35 to 50 s each on one H100.", "rev-vdW-DF2 single point of a molecule in our DFT code, with a search for lower electronic states, 3 runs (2 to 3 atoms): 12 to 20 s each on 8 vCPUs (AMD EPYC, AMD EPYC 9755).", "RPBE single point of a molecule in our DFT code, with a search for lower electronic states, 3 runs (2 to 3 atoms): 7 to 9 s each on 8 vCPUs (AMD EPYC, AMD EPYC 9755).", "HSE06-D3(BJ) single point of a molecule in our DFT code, with a search for lower electronic states, 3 runs (2 to 3 atoms): 10 to 12 s each on 8 vCPUs (AMD EPYC).", "ωB97M-V single point of a molecule in our DFT code, with a search for lower electronic states, 3 runs (2 to 3 atoms): 33 to 59 s each on 8 vCPUs (AMD EPYC, AMD EPYC 9755).", "HSE06-D3(BJ) single point in our DFT code, with a search for lower electronic states (139 atoms): 14 s on one H200.", "ωB97M-V single point in our DFT code, with a search for lower electronic states (139 atoms): 27 s on one H200.", "r²SCAN+rVV10 force constants by finite differences in our DFT code, 5 runs (138 to 141 atoms): 412 to 4,178 s each on 16 vCPUs (AMD EPYC, Intel Xeon, Intel Xeon 6975P-C).", "r²SCAN+rVV10 force constants by finite differences in our DFT code, 3 runs (2 to 3 atoms): 42 to 75 s each on 8 vCPUs (AMD EPYC, AMD EPYC 9755).", "search for the step's paths with the learned potential PET-MAD and D3(BJ) (141 atoms): 7,347 s on 16 vCPUs (AMD EPYC).", "rev-vdW-DF2 single points on 2 structures in our DFT code, with a search for lower electronic states (141 atoms): 224 s on 16 vCPUs (AMD EPYC).", "RPBE single points on 2 structures in our DFT code, with a search for lower electronic states (141 atoms): 195 s on 16 vCPUs (Intel Xeon).", "HSE06-D3(BJ) single points on 2 structures in our DFT code, with a search for lower electronic states (141 atoms): 29 s on one H100.", "ωB97M-V single points on 2 structures in our DFT code, with a search for lower electronic states (141 atoms): 121 s on one H100."]}